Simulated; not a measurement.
{"formula": "BaAl2Si2O8", "space_group": "P-3", "property": "orbital make-up of the electronic states", "method": {"name": "r²SCAN, with Löwdin's projections of the states", "program": "our DFT code", "known_error": "In our tests on 61 crystals, our DFT code and VASP agreed within 0.05 eV on a centre and 1 point on a share nine times in ten, but another choice of orbitals often changes a share by 10 to 60% of itself, and typically moves a centre by 0.1 eV, or by 0.3 for an early metal's d and 0.7 for a metal's p."}, "notes": ["Our DFT code projects the states on free atoms' orbitals, made orthogonal by Löwdin's method, and our own script averages over energy, so counts and shares are approximate.", "A shell's centre is the mean energy of the middle 80% of its filled states, over all its element's atoms, and its marks are the means around their 10% and 90% points. Its count includes its share of the bonds, so a formally empty shell has one too.", "What a shell has below the lowest energy that is counted, as in the 2s bands of N, O and F, is left out, so its count can be short.", "Energies are from the valence-band top, and states are counted down to −12 eV, or −17 for Ba 5p. A shell may have gaps between its marks, so its centre is a mean and needn't be a level. Weight in a distant band can pull a mark far out, and the centre too.", "The shares of the highest filled and the lowest empty state are means over any states that are degenerate with them. Those within 0.3 eV can differ, since a flatter band nearby can outweigh that state.", "The empty d shell of Ba is projected on for the shares, and not for the counts.", "The d shell of Ba is wide enough to take in part of the neighbours' states, so its weight in the filled states can be too high.", "These states are calculated without spin–orbit coupling, which would split Ba 5p.", "The remaining notes are on the crystal's structure and ground state.", "The gap in r²SCAN is typically 20 to 30% too narrow, by our tests."], "caution": "Some of these results are doubtful; see the notes after them.", "structure": {"cell": {"a": 5.299, "c": 7.822}, "sites": [["Ba", "1a", 0, 0, 0], ["Al", "2d", "1/3", "2/3", 0.2951], ["Si", "2d", "1/3", "2/3", 0.7158], ["O", "2d", "1/3", "2/3", 0.5128], ["O", "6g", 0.0112, 0.4387, 0.7925]], "relaxed_in": "r²SCAN", "starting_structure": "a calculated one from the Materials Project"}, "values": {"filled_shells": {"Ba 5p": {"electrons_per_atom": 5.9, "centre_eV": -10.12, "lower_mark_eV": -10.2, "upper_mark_eV": -9.6}, "Al 3p": {"electrons_per_atom": 0.7, "centre_eV": -3.23, "lower_mark_eV": -5.5, "upper_mark_eV": -1.0}, "Si 3p": {"electrons_per_atom": 0.9, "centre_eV": -3.67, "lower_mark_eV": -5.0, "upper_mark_eV": -1.7}, "O 2p": {"electrons_per_atom": 5.2, "centre_eV": -2.09, "lower_mark_eV": -5.2, "upper_mark_eV": -0.2}}, "shares_within_0.3_eV_of_the_valence_band_top_percent": {"O 2p": 97, "Al 3p": 1, "Si 3p": 1, "the rest": 2}, "shares_within_0.3_eV_of_the_conduction_band_bottom_percent": {"Ba 5d": 6, "Al 3p": 4, "O 2p": 3, "Si 3p": 1, "the rest": 86}, "shares_of_the_highest_filled_state_percent": {"O 2p": 98, "the rest": 1}, "shares_of_the_lowest_empty_state_percent": {"Ba 5d": 5, "Al 3p": 2, "O 2p": 1, "the rest": 91}}, "ground_state": {"method": "r²SCAN", "program": "our DFT code", "energy_above_hull_meV_per_atom": 0, "magnetic_order": "none"}, "notes_on_the_results": {"notes": ["The highest energy at which Ba 5p holds most of the states is −10.04 eV, and the next band begins 2.85 eV above that.", "The rest of the states lies in shells that aren't named, such as most elements' outer s, or in no orbital, as between the atoms. At the conduction-band bottom it is so large that the named shells are a poor description. Most metals' empty p shells aren't projected on, so their neighbours' counts and shares take in part of that weight."]}, "run_times": {"this_property": ["Our DFT code, r²SCAN single point with density of states, 2 runs (13 atoms, 144 k-points, 1,008-point k-mesh for the density of states): 13 to 19 s each on 16 vCPUs.", "Of these, the runs added for the analysis of the shells used 5.1 vCPU-minutes.", "Of these, the runs added for the analysis of the band edges used 3.5 vCPU-minutes."]}}